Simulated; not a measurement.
{"formula": "Tl2Cu2TiTe4", "space_group": "C222", "property": "spin–orbit splittings at the band edges", "method": {"name": "r²SCAN with spin–orbit coupling", "program": "dft", "known_error": "In our tests on 11 semiconductors with no atom heavier than tellurium, r²SCAN's split-off energies were typically 5% under the measured ones (in Carrier and Wei, arXiv:cond-mat/0403409), while its gaps are usually too narrow, and its spin splittings have had only one test against measurement (Sakano et al., arXiv:1205.3005)."}, "notes": ["The bands, and so the gap, were made self-consistent with spin–orbit coupling, with no atom moved.", "Coordinates of k are in the reciprocal axes of the conventional cell.", "The remaining notes are on the crystal's structure and ground state.", "r²SCAN+rVV10 puts Cu's and Ag's filled d levels too high, so such a compound's gap is typically 0.6 to 1.1 eV too narrow, and can close.", "With spin–orbit coupling a gap in r²SCAN+rVV10 is usually too narrow, so it needn't be nearer the real one than the gap without."], "structure": {"cell": {"a": 5.956, "b": 14.275, "c": 5.955}, "sites": [["Tl", "4k", 0.25, 0.25, 0.2319], ["Cu", "2a", 0, 0, 0], ["Cu", "2c", 0.5, 0, 0.5], ["Ti", "2b", 0, 0.5, 0], ["Te", "8l", 0.2476, 0.1064, 0.747]], "relaxed_in": "r²SCAN+rVV10", "starting_structure": "a guess, made by putting other elements into another crystal's structure, and relaxing or resizing it with learned potentials"}, "values": {"r²SCAN_gap_without_the_coupling_eV": 0.83, "r²SCAN_gap_with_the_coupling_eV": 0.59, "valence_top_at": "near k = (0.06, 0, 0.5)", "conduction_bottom_at": "near k = (0, 1, 0.25)", "valence_spin_splitting_meV": 61, "valence_spin_splitting_coefficient_α_eV_Å": 0.47, "conduction_spin_splitting_meV": 280}, "ground_state": {"method": "r²SCAN+rVV10", "program": "dft", "energy_above_hull_meV_per_atom": 0, "magnetic_order": "none"}, "notes_on_the_results": {"notes": ["Without the coupling, neither edge is a threefold level that lies clear of the other bands, so no split-off energy is given.", "Spins at the valence edge: the band's two branches lie 61 meV apart. The edge lies 0.066 Å⁻¹ from the zone-boundary point k = (0, 0, 0.5), where time reversal makes them meet, and 16 meV higher than the band there. Near that point they part by 2αk, with a linear coefficient α of 0.47 eV Å along [1 0 0] and 0.17 across it. The spins point towards the point or away from it, in a radial pattern, one way where k lies along [0 0 1] and the other way where it lies across that. Their component along any one axis makes up at most 82% of their squared length, with each direction of k weighted by its splitting squared. Rashba's pattern makes up 0% of the spins' squared length, with the same weights.", "Spins at the conduction edge: the band's two branches lie 282 meV apart, with their spins along [0 0 1]. The edge is a valley away from the k-points at which time reversal makes them meet, so it has no linear coefficient. Of such points the band comes nearest to the edge at Γ, 183 meV higher, near which its branches part by 2αk, with α of 1.29 eV Å along [1 0 0], 0.88 along [0 1 0], and next to nothing at right angles to both."]}, "run_times": {"this_property": ["r²SCAN single point, 2 runs (9 atoms): 15 s (36 k-points) and 32 s (160 k-points) on 4 vCPUs (Intel Xeon).", "r²SCAN single point with band energies (9 atoms, 120 k-points, bands at 106 k-points): 20 s on 16 vCPUs (Intel Xeon).", "r²SCAN single point with band energies (9 atoms, 120 k-points, bands at 28 k-points): 30 s on 4 vCPUs (Intel Xeon).", "r²SCAN+SOC single point with band energies (9 atoms, 75 k-points, with a search for the band edges over many further k-points): 81 s on 16 vCPUs (Intel Xeon).", "Together these used 32 vCPU-minutes."]}}